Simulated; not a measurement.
{"formula": "CaIn2", "space_group": "Imma", "property": "optical response and colour of a metal", "method": {"name": "r²SCAN", "program": "dft", "known_error": "In our tests on 21 metals, its reflectance near 633 nm missed the measured one by 4 percentage points in the median, but by 19 to 28 in copper, TiN and AuAl₂, and in an earlier test by 38 in VN."}, "notes": ["The spectrum is that of independent particles, without local fields or spin–orbit coupling. The free electrons' damping isn't calculated, but taken as 0.1 eV. The transitions between bands are smeared by 0.1 eV, and their lifetimes, which would smooth peaks and dips, are left out.", "A reflectance is a flat surface's at normal incidence, and the colour is that of its mirror reflection in daylight. They and ε are means over polarisations. The film is free-standing and has that mean ε, and the sunlight is AM1.5G. The sphere is far smaller than the wavelength, and a value for a range is a mean over photon energy.", "The lowest plasmon is taken as the first energy at which ε₁ rises through zero with an ε₂ under 2, or under 5 if that zero is sharp. The strongest peak of energy loss can lie far higher. Over 8 eV ε₁ often grazes zero, so the plasmon can be many eV wide, and another zero could have counted. Its energy hasn't been tested against measurement."], "caution": "The crystal's structure or ground state is in some doubt; see the notes after the results.", "values": {"unscreened_plasma_energy_of_free_electrons_eV": 3.82, "least_unscreened_plasma_energy_over_polarisations_eV": 3.03, "polarisation_of_plasmon_and_onset": "along a", "lowest_plasmon_eV": 11.39, "interband_onset_eV": null, "reflectance_percent": {"450 nm": 66, "550 nm": 61, "633 nm": 60, "650 nm": 59}, "permittivity_at_633_nm": {"ε1": 0.51, "ε2": 30}, "interband_ε2": {"0.5 eV": 42, "0.75 eV": 34, "1 eV": 28, "1.25 eV": 27, "1.5 eV": 26, "2 eV": 30, "3 eV": 14, "5 eV": 4.1}, "colour_CIELAB": {"L*": 82, "a*": 1, "b*": -4, "C*": 4}, "sunlight_absorbed_by_an_opaque_piece_percent": 40, "daylight_through_a_10_nm_film_percent": 16, "width_of_hyperbolic_range_eV": 0.0, "absorption_of_a_small_sphere_in_water_um2_per_um3": {"400 to 700 nm": 12, "700 to 1350 nm": 4.5}, "mean_interband_ε2_from_800_to_2500_nm": 32}, "structure": {"cell": {"a": 4.971, "b": 7.729, "c": 8.531}, "sites": [["Ca", "4e", 0, 0.25, 0.0382], ["In", "8h", 0, 0.0516, 0.6624]], "relaxed_in": "r²SCAN", "starting_structure": "a calculated one from the Alexandria database"}, "ground_state": {"method": "r²SCAN", "program": "dft", "energy_above_hull_meV_per_atom": 61, "magnetic_order": "none"}, "notes_on_the_results": {"notes": ["The free electrons' plasma energy is 3.82 eV (4.3 along a, 3.0 along b and 4.0 along c). The plasmon is given for light polarised along a, where the crystal conducts best. That polarisation's ε₁ first rises through zero at 1.19 eV, but with an ε₂ of 29 that is too damped to count as a plasmon. The lowest zero that is sharp, or has little loss, is the plasmon at 11.39 eV.", "Up to 8 eV, the mean ε₂ of the transitions between bands has a local peak of 48 at 0.6 eV. For light polarised along a, the ε₂ of the transitions between bands is already over 1 at 0.3 eV, the lowest energy that is looked at, so no onset is given. A clear window, in which it stays under 1 just above the plasmon, is looked for only where the plasmon lies under 5 eV.", "At 633 nm, by axis, ε is 0.64 + 25i along a, 2.4 + 36i along b and −1.5 + 30i along c. Depending on the polarisation, it reflects 57% along a, 62% along b and 61% along c, a contrast of 5 points.", "The absorption of a small sphere of it in water has no strong, clear peak between 0.5 and 5 eV, but rises to 126 μm² per μm³ by 5 eV. The sphere's plasmon needs ε₁ near −3.5 and a small ε₂.", "From 0.78 eV to 1.19 eV, ε₁ is negative for one polarisation and positive for another, and that is the widest of several such stretches. But to count as hyperbolic it has to be larger in size than ε₂ in both, and no such range is 0.05 eV wide. Within that stretch it comes nearest at 0.84 eV, where ε is −7.9 + 35i along a, 4.6 + 22i along b and −3.2 + 37i along c.", "The remaining notes are on the crystal's structure and ground state.", "The crystal lies 61 meV per atom above another structure of this formula, one from the Materials Project in space group P6_3/mmc."]}, "run_times": {"this_property": ["r²SCAN single point with independent-particle optics (6 atoms, 360 k-points, 93 bands, k·p interpolation between the k-points): 2.0 min on 4 vCPUs (Intel Xeon)."]}}